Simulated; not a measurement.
{"formula": "Tl2FeCl4", "space_group": "P2_1", "property": "effective masses", "method": {"name": "r²SCAN+U+rVV10 without spin–orbit coupling or phonons, as the bare bands' conductivity masses, averaged over each edge's carriers at 300 K", "program": "The DFT code and BoltzTraP2 26.3.1"}, "notes": ["A carrier's mass is the harmonic mean over directions.", "The distance to the next band is the least at one k-point, among the states within 0.1 eV of the edge.", "Spin–orbit coupling on its heavy atoms can change the masses markedly.", "The moments are held in their order, which a real crystal may have lost at 300 K. Another order, even of nearly the same energy, can halve or double a heavy mass.", "Values are capped at 50 mₑ. A heavier mass is only rough, and the interpolation's noise can make it far too light.", "These masses can depend strongly on the U, and with the same U two codes differed by a quarter in one of our tests. Real carriers in such a crystal may hop as small polarons, which are left out.", "Coordinates of k are in the reciprocal axes of the conventional cell.", "The remaining notes are on the crystal's structure and ground state.", "In our tests on five chlorides and bromides, the gap in r²SCAN with a U was up to 1.5 eV too narrow.", "With spin–orbit coupling a gap in r²SCAN+U+rVV10 is usually too narrow, so it needn't be nearer the real one than the gap without.", "r²SCAN+U+rVV10 can choose the wrong magnetic order, or give one to a crystal that really has none.", "With a U, an order of the d orbitals can distort a crystal far more than it really does."], "caution": "Some of these results are doubtful; see the notes after them.", "structure": {"cell": {"a": 6.639, "b": 6.972, "c": 9.159, "beta": 110.85}, "sites": [["Tl", "2a", 0.1829, 0, 0.0286], ["Tl", "2a", 0.3033, 0.9979, 0.5846], ["Fe", "2a", 0.2086, 0.4884, 0.7811], ["Cl", "2a", 0.0182, 0.2512, 0.2873], ["Cl", "2a", 0.0344, 0.7369, 0.2882], ["Cl", "2a", 0.3768, 0.4577, 0.0496], ["Cl", "2a", 0.4368, 0.5056, 0.6449]], "relaxed_in": "r²SCAN+U+rVV10 (U = 2.5 eV on Fe)", "starting_structure": "a calculated one from the Alexandria database"}, "values": {"electron_mass_mₑ": "over 50", "electron_masses_by_direction_mₑ": {"at 6° from the normal to the ab plane": 30, "at 6° from a": "over 50", "along b": "over 50"}, "electron_density_of_states_mass_mₑ": 16, "effective_density_of_conduction_states_at_300_K_per_cm3": 1.5e+21, "conduction_bottom_at": "zone-boundary point k = (0, 0.5, 0.5)", "distance_to_the_next_conduction_band_of_its_spin_eV": 0.17, "hole_mass_mₑ": 12, "hole_masses_by_direction_mₑ": {"along b": 7.5, "along a": 9.8, "normal to the ab plane": "over 50"}, "hole_density_of_states_mass_mₑ": 10, "effective_density_of_valence_states_at_300_K_per_cm3": 8.2e+20, "valence_top_at": "zone-boundary point k = (0.5, 0.5, −0.5)", "distance_to_the_next_valence_band_of_its_spin_eV": 0.77}, "ground_state": {"method": "r²SCAN+U+rVV10", "program": "dft", "energy_above_hull_meV_per_atom": 51, "magnetic_order": "antiferromagnetic"}, "notes_on_the_results": {"notes": ["Electrons, whose edge lies at the zone-boundary point k = (0, 0.5, 0.5): 30.1 mₑ at 6° from the normal to the ab plane, 84 at 6° from a and 85 along b, with a harmonic mean of 53. Their density-of-states mass, with all bands and valleys, is 15.6 mₑ. At the edge's own wavevector, the next band of its spin lies 0.26 eV higher. Among the states within 0.1 eV of the edge, that vertical distance falls to about 0.17 eV.", "Holes, whose edge lies at the zone-boundary point k = (0.5, 0.5, −0.5): 7.50 mₑ along b, 9.78 along a and 130 normal to the ab plane, with a harmonic mean of 12.3. Their density-of-states mass, with all bands and valleys, is 10.2 mₑ. At the edge's own wavevector, the next band of its spin lies 1.03 eV lower. Among the states within 0.1 eV of the edge, that vertical distance falls to about 0.77 eV.", "HSE06 puts the conduction bottom near k = (0.46, 0.37, 0.07), so the electrons' masses may differ from these.", "HSE06 puts the valence top near k = (0.46, 0.37, 0.07), so the holes' masses may differ from these.", "The remaining notes are on the crystal's structure and ground state.", "The crystal's relaxation began in space group P2_1/m with 14 atoms in the primitive cell, and didn't keep that symmetry."], "on_the_method": {"known_error": "We have no test on magnets or on bands as narrow as its electrons' and holes', whose masses depend strongly on the functional and the U, and whose real carriers often hop as small polarons."}}, "run_times": {"this_property": ["r²SCAN+U+rVV10 single point with band energies, 5 runs (14 atoms, 96 k-points, spin-polarised): from 18 s (bands at 1 k-point) to 2.4 min (bands at 320 k-points) on 16 vCPUs, summing to 6.7 min.", "BoltzTraP2, band interpolation and Boltzmann transport (14 atoms, 12 bands, 281 irreducible k-points): 5 s on 4 vCPUs (AMD EPYC).", "Together these used 1.8 vCPU-hours."]}}